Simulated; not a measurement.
{"formula": "CaSc5Au6", "space_group": "Immm", "property": "Bader charges", "method": {"name": "r²SCAN, with Bader's analysis of the density", "program": "our DFT code", "known_error": "In our tests on over 100 crystals, our DFT code's and VASP's mean charges of an element differed by 0.01 e in the median, and by about 0.3 e at most, in perchlorates, where our DFT code's match a calculation with all the electrons."}, "notes": ["A Bader charge is not an oxidation state: in a salt it's usually smaller, and in an alloy it also counts how the atoms share the space.", "Our own script averages the atoms' charges, and gives any maximum of the density on a bond between two like atoms of a non-metal or metalloid to those atoms.", "Electrons between the atoms, as in an electride, count as an atom's unless the density has a maximum there.", "The values leave out spin–orbit coupling."], "values": {"mean_charges_e": {"Ca": 1.37, "Sc": 1.66, "Au": -1.61}, "mean_basin_volumes_Å3": {"Ca": 12.8, "Sc": 11.2, "Au": 28.4}}, "structure": {"cell": {"a": 4.812, "b": 6.906, "c": 14.39}, "sites": [["Ca", "2a", 0, 0, 0], ["Sc", "2d", 0.5, 0, 0.5], ["Sc", "4i", 0, 0, 0.3302], ["Sc", "4j", 0.5, 0, 0.1609], ["Au", "4h", 0, 0.2257, 0.5], ["Au", "8l", 0, 0.267, 0.1757]], "relaxed_in": "r²SCAN", "starting_structure": "a calculated one from the Alexandria database"}, "ground_state": {"method": "r²SCAN", "program": "our DFT code", "energy_above_hull_meV_per_atom": 21, "magnetic_order": "none"}, "run_times": {"this_property": ["Our DFT code, r²SCAN single point with Bader charges (12 atoms, 432 k-points): 13 s on 16 vCPUs (AMD EPYC)."]}}